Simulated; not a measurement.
{"material": "amorphous SiO₂/largely crystalline HfO₂ with an oxide layer of 75% Mg and 25% Ga", "family": "dipole layers between amorphous silica and largely crystalline hafnia", "design": {"dopant": "Ga", "codopant": "Mg", "share": 75}, "added_cations_1e14_per_cm2": {"Ga": 1.81, "Mg": 5.44}, "method": "Learned potentials made this structure. NEP89 quenched the two films, and PET-MAD relaxed them, and then, with every mass set to 25 u, melted the middle of the stack at 5000 K, held it at 3200 K for 4.5 ps, cooled it to 1400 K in 9 ps and then to 100 K, and relaxed it. r²SCAN at 500 eV (PAW, Γ point, dipole correction) then relaxed it for up to 12 steps, towards 0.12 eV/Å. Atoms tagged 0 stayed where the potentials put them, and those tagged 2 moved as one body. The undoped stacks' and crystalline oxides' values were calculated beforehand in the DFT code, with the same PAW files. A threshold shift is the vacuum step of a blank, which is the same stack with a layer of HfO₂, less this stack's.", "check_against_measurements": "This method missed its check: for six elements, differences between mean shifts were 0.32 V off, where 0.25 was allowed and predicting no change gives 0.44. That supports a large change's direction, and not its size. The other quantities are unchecked. No measured shift was compared for Ga.", "limits": "There is no silicon channel, gate metal or fixed charge, and the layer was put at the interface by hand. The potentials have no explicit long-range electrostatics. PET-MAD's energies favour large dipoles more than r²SCAN's do, so it probably exaggerates differences between layers. The slab's free faces can set its gap. The melt's height is fixed by an assumed volume for each oxide, which the added thickness mostly repeats.", "note": "This is one small glass. Its step scatters from glass to glass by 0.6 to 1.2 V, depending on the layer, so only the mean of many is a prediction. A state's shares are as the DFT code divides it among the atoms, and another division would give other shares.", "zero_of_the_shifts": "The blank only adds HfO₂ to HfO₂, which should shift nothing, yet its vacuum step lies 0.26 ± 0.05 V from that of the stack with no layer, for an unknown cause. So the zero of these shifts is unsure by about that much, and those from the blank were mostly more negative than the measured ones. This layer's mean shift is negative from the blank and positive from the stack with no layer, so the calculation doesn't show which way it moves a threshold.", "threshold_shift_of_all_cells_V": {"mean": -0.257, "standard_error": 0.077, "cells": 128, "mean_from_the_stack_with_no_layer": 0.007}, "r2SCAN": {"vacuum_step_hafnia_less_silica_eV": -1.96, "slab_gap_eV": 3.791, "highest_filled_state_shares": {"O": 0.95, "Si": 0.04, "Hf": 0.0, "Mg": 0.01, "Ga": 0.0}, "lowest_empty_state_shares": {"O": 0.47, "Si": 0.0, "Hf": 0.47, "Mg": 0.03, "Ga": 0.02}, "threshold_shift_V": 1.044, "largest_force_left_eV_per_angstrom": 0.099, "dopants": {"Ga": {"effective_coordination_number": 3.96, "oxygen_bond_angstrom": 1.844, "share_of_its_oxygens_on_Si": 0.5, "share_of_its_oxygens_on_Hf": 0.62}, "Mg": {"effective_coordination_number": 4.31, "oxygen_bond_angstrom": 2.054, "share_of_its_oxygens_on_Si": 0.5, "share_of_its_oxygens_on_Hf": 0.71}}, "Si_O_Si_bridges": 39, "oxygens_on_one_Si": 18, "O_O_bonds": 0}, "structure_from_the_learned_potentials": {"cell_angstrom": [10.5, 10.5, 29.0], "elements": "O O O O O O O O O O Si O O Si O Si O Si Si Si O O Si O Si Si O O O O O O O O O Si Si Si Si O O O O Si Si Si Si O O O O O O Si O Si Si Si O Si Si O O O Si O O O O O O O O O Hf O O Hf O O O O Hf Hf O Hf Hf O O O O O O O Hf Hf Hf O O O Hf O O O O Hf O O O O O Hf Hf O O O O Hf O O O Hf Hf O O Hf Hf O O O Hf O Hf O O Hf Hf O Hf O Hf O O O O Mg O O Ga O Ga Mg O Mg Mg O Mg O O Mg O", "tags": "11111101011001100110110011000111111010000000110010101101010001010100000021221212222211112112111112211221111222121222221121212211222221111121221111111111111111111", "positions_angstrom": [[0.6, 7.125, 15.435], [0.56, 9.567, 15.795], [9.711, 10.127, 11.117], [1.584, 0.455, 10.109], [10.194, 4.6, 11.391], [4.898, 1.002, 17.108], [4.453, 9.65, 7.126], [10.159, 9.248, 13.506], [8.537, 1.467, 6.677], [8.889, 6.784, 11.198], [10.064, 8.245, 14.829], [7.376, 3.233, 5.364], [0.946, 4.693, 7.366], [1.915, 10.488, 15.885], [5.969, 0.043, 10.965], [6.876, 3.673, 9.288], [5.668, 2.308, 6.889], [6.09, 9.168, 11.793], [1.878, 2.028, 10.584], [7.638, 4.477, 6.405], [7.686, 4.567, 10.374], [6.946, 2.121, 9.788], [7.037, 1.801, 6.149], [3.736, 7.984, 9.185], [4.714, 2.589, 16.805], [0.094, 10.344, 9.81], [4.227, 7.091, 6.778], [0.634, 2.072, 6.957], [2.06, 8.692, 7.259], [6.064, 9.237, 16.285], [3.213, 2.577, 11.261], [4.038, 5.86, 10.794], [3.769, 2.872, 15.47], [0.636, 2.2, 11.654], [9.115, 7.082, 13.919], [10.15, 5.696, 7.39], [8.223, 7.168, 12.6], [1.544, 3.213, 7.695], [5.978, 0.838, 9.536], [6.539, 0.26, 5.772], [0.088, 8.867, 9.092], [5.784, 6.479, 8.755], [7.687, 3.846, 7.903], [4.573, 2.698, 8.015], [6.356, 5.232, 13.856], [4.763, 6.965, 9.957], [0.469, 8.68, 7.51], [9.09, 5.178, 6.264], [5.731, 7.931, 10.884], [5.279, 3.87, 8.93], [6.855, 6.364, 12.813], [10.352, 9.984, 6.734], [6.659, 5.812, 15.359], [9.109, 9.996, 12.559], [9.738, 0.863, 8.864], [0.302, 3.532, 12.488], [5.798, 6.813, 7.147], [9.115, 5.373, 10.417], [4.536, 1.378, 8.971], [9.944, 0.983, 7.264], [3.575, 8.362, 7.596], [9.859, 3.185, 13.739], [6.461, 5.6, 6.318], [1.759, 3.994, 13.231], [6.073, 9.755, 6.989], [5.364, 9.228, 13.21], [9.519, 5.755, 8.883], [6.605, 8.215, 6.837], [3.15, 3.108, 7.354], [6.627, 10.364, 8.405], [1.504, 2.949, 9.283], [10.481, 7.232, 6.992], [4.496, 1.346, 21.818], [6.183, 1.275, 14.429], [0.994, 8.067, 23.208], [0.991, 9.321, 21.625], [8.597, 6.161, 17.524], [6.243, 5.482, 22.108], [0.993, 6.17, 18.001], [0.996, 6.595, 21.82], [6.242, 4.108, 23.578], [7.99, 9.323, 21.625], [9.743, 5.484, 22.108], [4.496, 2.815, 23.21], [8.825, 8.626, 15.886], [0.866, 1.614, 19.632], [8.066, 2.014, 19.644], [1.185, 4.188, 16.22], [7.993, 6.598, 21.818], [9.239, 1.231, 15.932], [1.628, 2.997, 18.465], [0.997, 4.069, 21.628], [6.2, 6.129, 20.126], [7.726, 8.76, 18.438], [2.474, 4.747, 18.036], [0.77, 7.302, 19.651], [9.448, 9.918, 17.364], [2.745, 1.668, 23.636], [2.743, 4.108, 23.586], [3.104, 10.338, 14.797], [7.179, 4.656, 17.14], [9.739, 1.669, 23.635], [2.746, 6.919, 23.636], [4.909, 8.914, 18.907], [6.92, 3.555, 18.893], [4.527, 6.86, 19.093], [9.651, 0.657, 20.118], [6.243, 9.359, 23.583], [7.994, 1.351, 21.81], [4.494, 6.597, 21.816], [2.612, 0.537, 19.929], [9.741, 0.233, 22.109], [5.101, 10.228, 14.876], [6.242, 6.916, 23.635], [9.744, 6.919, 23.634], [4.5, 9.322, 21.623], [4.491, 4.07, 21.627], [2.743, 0.233, 22.108], [3.01, 5.45, 19.846], [10.432, 8.644, 18.582], [0.993, 1.346, 21.825], [6.236, 10.22, 18.138], [4.495, 8.067, 23.208], [9.628, 6.194, 20.059], [2.744, 9.36, 23.577], [7.994, 2.817, 23.204], [10.415, 2.575, 16.94], [4.233, 3.432, 18.109], [7.994, 4.075, 21.622], [6.248, 1.666, 23.633], [7.993, 8.067, 23.209], [9.742, 4.11, 23.579], [6.246, 0.23, 22.107], [6.212, 6.484, 17.839], [9.691, 2.885, 18.842], [8.252, 2.219, 14.471], [7.871, 6.93, 19.264], [3.547, 6.379, 17.359], [0.994, 2.818, 23.212], [2.676, 7.977, 19.495], [2.744, 5.48, 22.113], [9.739, 9.36, 23.58], [8.456, 0.811, 13.112], [0.463, 0.727, 17.884], [6.161, 1.033, 19.864], [10.199, 5.639, 16.409], [1.468, 1.59, 15.72], [2.621, 9.624, 17.157], [2.042, 3.213, 14.882], [4.845, 4.717, 13.487], [3.165, 9.645, 18.92], [5.101, 2.915, 19.868], [6.097, 3.2, 16.217], [1.952, 7.638, 16.804], [5.317, 2.964, 14.203], [8.889, 3.862, 16.299], [7.158, 7.552, 16.339], [7.776, 8.842, 12.327], [7.134, 3.787, 13.754], [3.58, 4.414, 11.909], [7.978, 0.77, 18.04]]}, "structure_after_r2SCAN": {"cell_angstrom": [10.5, 10.5, 29.0], "elements": "O O O O O O O O O O Si O O Si O Si O Si Si Si O O Si O Si Si O O O O O O O O O Si Si Si Si O O O O Si Si Si Si O O O O O O Si O Si Si Si O Si Si O O O Si O O O O O O O O O Hf O O Hf O O O O Hf Hf O Hf Hf O O O O O O O Hf Hf Hf O O O Hf O O O O Hf O O O O O Hf Hf O O O O Hf O O O Hf Hf O O Hf Hf O O O Hf O Hf O O Hf Hf O Hf O Hf O O O O Mg O O Ga O Ga Mg O Mg Mg O Mg O O Mg O", "tags": "11111101011001100110110011000111111010000000110010101101010001010100000021221212222211112112111112211221111222121222221121212211222221111121221111111111111111111", "positions_angstrom": [[0.05, 7.296, 15.471], [-0.116, 9.752, 15.744], [9.455, 10.083, 11.036], [1.44, 0.453, 10.266], [10.034, 4.752, 11.365], [4.254, 1.118, 16.893], [4.453, 9.65, 7.126], [9.757, 9.301, 13.449], [8.537, 1.467, 6.677], [8.647, 6.883, 11.148], [9.53, 8.385, 14.809], [7.376, 3.233, 5.364], [0.946, 4.693, 7.366], [1.285, 10.608, 15.792], [5.837, 0.055, 10.947], [6.876, 3.673, 9.288], [5.668, 2.308, 6.889], [5.801, 9.189, 11.781], [1.678, 2.054, 10.649], [7.638, 4.477, 6.405], [7.598, 4.62, 10.366], [6.954, 2.118, 9.8], [7.037, 1.801, 6.149], [3.736, 7.984, 9.185], [4.059, 2.709, 16.626], [-0.006, 10.318, 9.842], [4.227, 7.091, 6.778], [0.634, 2.072, 6.957], [2.06, 8.692, 7.259], [5.374, 9.346, 16.148], [2.952, 2.589, 11.451], [3.916, 5.789, 10.668], [3.184, 2.918, 15.25], [0.317, 2.29, 11.559], [8.689, 7.132, 13.904], [10.15, 5.696, 7.39], [7.89, 7.191, 12.529], [1.544, 3.213, 7.695], [5.978, 0.838, 9.536], [6.539, 0.26, 5.772], [0.088, 8.867, 9.092], [5.784, 6.479, 8.755], [7.687, 3.846, 7.903], [4.573, 2.698, 8.015], [5.9, 5.323, 13.746], [4.701, 6.913, 9.922], [0.469, 8.68, 7.51], [9.09, 5.178, 6.264], [5.561, 7.914, 10.899], [5.279, 3.87, 8.93], [6.545, 6.345, 12.677], [10.352, 9.984, 6.734], [6.134, 5.953, 15.233], [8.76, 10.021, 12.44], [9.738, 0.863, 8.864], [-0.055, 3.593, 12.424], [5.798, 6.813, 7.147], [8.978, 5.486, 10.381], [4.536, 1.378, 8.971], [9.944, 0.983, 7.264], [3.575, 8.362, 7.596], [9.409, 3.217, 13.603], [6.461, 5.6, 6.318], [1.329, 4.092, 13.2], [6.073, 9.755, 6.989], [4.957, 9.29, 13.133], [9.519, 5.755, 8.883], [6.605, 8.215, 6.837], [3.15, 3.108, 7.354], [6.627, 10.364, 8.405], [1.504, 2.949, 9.283], [10.481, 7.232, 6.992], [3.653, 1.492, 21.722], [5.659, 1.363, 14.274], [0.151, 8.213, 23.112], [0.148, 9.467, 21.529], [7.898, 6.347, 17.436], [5.4, 5.628, 22.012], [0.255, 6.27, 17.949], [0.153, 6.741, 21.724], [5.399, 4.253, 23.482], [7.147, 9.469, 21.529], [8.9, 5.63, 22.012], [3.652, 2.961, 23.114], [8.192, 8.763, 15.757], [0.04, 1.751, 19.556], [7.25, 2.14, 19.513], [0.571, 4.309, 16.135], [7.15, 6.744, 21.722], [8.568, 1.395, 15.824], [0.821, 3.18, 18.46], [0.154, 4.215, 21.532], [5.393, 6.264, 20.03], [6.97, 8.889, 18.288], [1.738, 4.856, 17.936], [-0.028, 7.414, 19.552], [8.724, 10.072, 17.262], [1.902, 1.814, 23.539], [1.9, 4.254, 23.49], [2.473, 10.411, 14.701], [6.528, 4.801, 17.009], [8.896, 1.815, 23.539], [1.902, 7.065, 23.54], [4.157, 9.041, 18.817], [6.141, 3.699, 18.772], [3.761, 6.986, 19.0], [8.818, 0.793, 20.026], [5.4, 9.505, 23.487], [7.151, 1.496, 21.713], [3.651, 6.743, 21.72], [1.798, 0.669, 19.856], [8.898, 0.379, 22.013], [4.493, 10.36, 14.721], [5.399, 7.062, 23.539], [8.9, 7.064, 23.538], [3.656, 9.468, 21.527], [3.648, 4.216, 21.531], [1.9, 0.379, 22.012], [2.262, 5.575, 19.754], [9.665, 8.78, 18.505], [0.15, 1.491, 21.729], [5.482, 10.333, 18.001], [3.652, 8.213, 23.112], [8.816, 6.333, 19.974], [1.901, 9.506, 23.481], [7.15, 2.963, 23.108], [9.733, 2.739, 16.854], [3.448, 3.488, 17.918], [7.15, 4.221, 21.526], [5.405, 1.812, 23.536], [7.15, 8.213, 23.113], [8.899, 4.256, 23.483], [5.403, 0.376, 22.011], [5.496, 6.579, 17.727], [8.892, 2.99, 18.733], [7.729, 2.246, 14.234], [7.082, 7.068, 19.146], [2.845, 6.473, 17.275], [0.15, 2.964, 23.116], [1.885, 8.104, 19.34], [1.901, 5.626, 22.016], [8.895, 9.506, 23.484], [8.039, 0.839, 12.91], [-0.293, 0.877, 17.818], [5.344, 1.164, 19.729], [9.526, 5.808, 16.314], [0.85, 1.709, 15.692], [1.945, 9.788, 17.098], [1.445, 3.296, 14.831], [4.381, 4.872, 13.404], [2.421, 9.794, 18.876], [4.318, 3.077, 19.704], [5.43, 3.372, 16.093], [1.346, 7.778, 16.828], [4.759, 3.053, 14.009], [8.294, 4.072, 16.225], [6.516, 7.692, 16.239], [7.448, 8.864, 12.302], [6.63, 3.853, 13.661], [3.194, 4.518, 11.845], [7.204, 0.904, 17.901]]}, "run_times": ["melt and quench of 2 cells with the learned potential PET-MAD, 64 runs (161 atoms): 2,047 to 5,762 s each on 4 vCPUs (AMD EPYC, Intel Xeon).", "r²SCAN relaxation, 128 runs (161 atoms): 95 to 1,109 s each on 16 vCPUs (AMD EPYC, Intel Xeon).", "HSE06 single point, 4 runs (161 atoms): 437 to 727 s each on 16 vCPUs (AMD EPYC, Intel Xeon)."]}